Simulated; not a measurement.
{"formula": "NaGa(NH2)4", "space_group": "P2_1/c", "property": "infrared spectrum", "method": {"name": "r²SCAN+rVV10, from the harmonic vibrations at Γ and the Born charges, with the response to a field in r²SCAN", "program": "dft", "known_error": "In our tests of r²SCAN on 200 measured infrared and Raman lines of 41 crystals, half of the frequencies were within 1.6% and nine in ten within 7%, soft ones worst, but no intensity was compared with a measurement."}, "notes": ["By symmetry, the optical modes are 42Ag + 42Bg, seen in Raman spectra alone; and 41Au + 40Bu, seen in infrared spectra alone.", "Only a few kinds of bond are examined in naming a mode's motion, so it may also stretch others.", "The lines are at their harmonic, transverse frequencies, and a negative one is imaginary. Stability away from Γ wasn't calculated. Intensities are areas, averaged over directions and for a mole of the formula as it's written. A relative one has the largest as 100, and is null where symmetry forbids the line. Brackets give the direction of the field that is absorbed. Only the main shares of the kinetic energy are given.", "Harmonic stretches of bonds to H lie several per cent above the real ones.", "The remaining notes are on the crystal's structure and ground state.", "The gap in r²SCAN+rVV10 is typically 20 to 30% too narrow, by our tests."], "caution": "Some of these results are doubtful; see the notes after them.", "structure": {"cell": {"a": 7.211, "b": 5.69, "c": 13.078, "beta": 94.91}, "sites": [["Na", "4e", 0.1888, 0.3241, 0.1725], ["Ga", "4e", 0.2776, 0.6597, 0.3568], ["N", "4e", 0.0834, 0.7581, 0.4402], ["N", "4e", 0.2294, 0.7456, 0.2154], ["N", "4e", 0.2508, 0.177, 0.8555], ["N", "4e", 0.5266, 0.7521, 0.403], ["H", "4e", 0.1117, 0.5757, 0.9657], ["H", "4e", 0.0967, 0.6602, 0.5056], ["H", "4e", 0.191, 0.2366, 0.918], ["H", "4e", 0.0984, 0.6931, 0.6962], ["H", "4e", 0.3181, 0.8692, 0.1918], ["H", "4e", 0.3718, 0.2681, 0.8535], ["H", "4e", 0.53, 0.5729, 0.92], ["H", "4e", 0.4361, 0.1734, 0.0283]], "relaxed_in": "r²SCAN+rVV10", "starting_structure": "a calculated one from the Materials Project"}, "values": {"infrared_active_lines": 81, "strongest_line_cm-1": 661, "its_intensity_km_per_mol": 229, "total_intensity_km_per_mol": 2716, "highest_polar_longitudinal_frequency_cm-1": 3555, "lines": [{"frequency_cm-1": -60, "symmetry": "Au (∥ b)", "relative_intensity": 0, "raman_active": false, "kinetic_energy": "Na 35%, N 33%, H 30%"}, {"frequency_cm-1": -38, "symmetry": "Bu (⊥ b)", "relative_intensity": 0, "raman_active": false, "kinetic_energy": "N 31%, Ga 25%, Na 24%"}, {"frequency_cm-1": 33, "symmetry": "Ag", "relative_intensity": null, "raman_active": true, "kinetic_energy": "Ga 35%, N 32%, Na 28%"}, {"frequency_cm-1": 34, "symmetry": "Bg", "relative_intensity": null, "raman_active": true, "kinetic_energy": "Ga 44%, N 34%, Na 19%"}, {"frequency_cm-1": 36, "symmetry": "Au (∥ b)", "relative_intensity": 0, "raman_active": false, "kinetic_energy": "N 36%, Na 28%, Ga 28%"}, {"frequency_cm-1": 51, "symmetry": "Bg", "relative_intensity": null, "raman_active": true, "kinetic_energy": "Na 46%, N 28%, Ga 19%"}, {"frequency_cm-1": 63, "symmetry": "Ag", "relative_intensity": null, "raman_active": true, "kinetic_energy": "Ga 47%, N 35%"}, {"frequency_cm-1": 65, "symmetry": "Bu (⊥ b)", "relative_intensity": 0, "raman_active": false, "kinetic_energy": "Na 44%, N 31%, Ga 17%"}, {"frequency_cm-1": 66, "symmetry": "Au (∥ b)", "relative_intensity": 0, "raman_active": false, "kinetic_energy": "N 44%, Ga 43%"}, {"frequency_cm-1": 66, "symmetry": "Ag", "relative_intensity": null, "raman_active": true, "kinetic_energy": "Na 34%, N 31%, Ga 24%"}, {"frequency_cm-1": 67, "symmetry": "Bg", "relative_intensity": null, "raman_active": true, "kinetic_energy": "Ga 57%, N 32%"}, {"frequency_cm-1": 77, "symmetry": "Bg", "relative_intensity": null, "raman_active": true, "kinetic_energy": "N 34%, Ga 32%, Na 26%"}, {"frequency_cm-1": 84, "symmetry": "Au (∥ b)", "relative_intensity": 0, "raman_active": false, "kinetic_energy": "N 59%, Ga 16%", "motion": "shifts NH₂ groups"}, {"frequency_cm-1": 86, "symmetry": "Bu (⊥ b)", "relative_intensity": 1, "raman_active": false, "kinetic_energy": "N 64%, H 22%", "motion": "shifts NH₂ groups"}, {"frequency_cm-1": 88, "symmetry": "Ag", "relative_intensity": null, "raman_active": true, "kinetic_energy": "Ga 47%, N 36%"}, {"frequency_cm-1": 93, "symmetry": "Bu (⊥ b)", "relative_intensity": 6, "raman_active": false, "kinetic_energy": "N 48%, Na 28%, H 20%", "motion": "shifts NH₂ groups"}, {"frequency_cm-1": 97, "symmetry": "Ag", "relative_intensity": null, "raman_active": true, "kinetic_energy": "N 59%, Na 27%", "motion": "shifts NH₂ groups"}, {"frequency_cm-1": 97, "symmetry": "Au (∥ b)", "relative_intensity": 0, "raman_active": false, "kinetic_energy": "Ga 37%, N 35%, Na 20%"}, {"frequency_cm-1": 104, "symmetry": "Ag", "relative_intensity": null, "raman_active": true, "kinetic_energy": "N 57%, Ga 22%", "motion": "shifts NH₂ groups"}, {"frequency_cm-1": 107, "symmetry": "Bg", "relative_intensity": null, "raman_active": true, "kinetic_energy": "N 59%, Na 20%", "motion": "shifts NH₂ groups"}, {"frequency_cm-1": 117, "symmetry": "Bg", "relative_intensity": null, "raman_active": true, "kinetic_energy": "N 68%, H 21%", "motion": "shifts NH₂ groups"}, {"frequency_cm-1": 144, "symmetry": "Au (∥ b)", "relative_intensity": 0, "raman_active": false, "kinetic_energy": "N 47%, H 41%", "motion": "shifts NH₂ groups"}, {"frequency_cm-1": 155, "symmetry": "Ag", "relative_intensity": null, "raman_active": true, "kinetic_energy": "Na 37%, N 36%, H 19%"}, {"frequency_cm-1": 155, "symmetry": "Bu (⊥ b)", "relative_intensity": 0, "raman_active": false, "kinetic_energy": "N 49%, H 38%", "motion": "shifts NH₂ groups"}, {"frequency_cm-1": 164, "symmetry": "Au (∥ b)", "relative_intensity": 5, "raman_active": false, "kinetic_energy": "N 42%, Na 41%"}, {"frequency_cm-1": 171, "symmetry": "Bu (⊥ b)", "relative_intensity": 2, "raman_active": false, "kinetic_energy": "N 50%, H 28%", "motion": "shifts NH₂ groups"}, {"frequency_cm-1": 177, "symmetry": "Au (∥ b)", "relative_intensity": 2, "raman_active": false, "kinetic_energy": "N 37%, H 24%, Ga 20%"}, {"frequency_cm-1": 181, "symmetry": "Bg", "relative_intensity": null, "raman_active": true, "kinetic_energy": "N 46%, Na 30%, H 17%", "motion": "shifts NH₂ groups"}, {"frequency_cm-1": 182, "symmetry": "Ag", "relative_intensity": null, "raman_active": true, "kinetic_energy": "N 54%, H 24%, Na 20%", "motion": "shifts NH₂ groups"}, {"frequency_cm-1": 190, "symmetry": "Bg", "relative_intensity": null, "raman_active": true, "kinetic_energy": "N 42%, Na 21%, H 21%", "motion": "shifts NH₂ groups"}, {"frequency_cm-1": 190, "symmetry": "Bu (⊥ b)", "relative_intensity": 0, "raman_active": false, "kinetic_energy": "Na 43%, Ga 23%, N 20%"}, {"frequency_cm-1": 192, "symmetry": "Bg", "relative_intensity": null, "raman_active": true, "kinetic_energy": "N 48%, H 26%", "motion": "shifts NH₂ groups"}, {"frequency_cm-1": 197, "symmetry": "Ag", "relative_intensity": null, "raman_active": true, "kinetic_energy": "N 57%, H 25%", "motion": "shifts NH₂ groups"}, {"frequency_cm-1": 212, "symmetry": "Bu (⊥ b)", "relative_intensity": 2, "raman_active": false, "kinetic_energy": "N 44%, Ga 26%, H 22%", "motion": "shifts NH₂ groups"}, {"frequency_cm-1": 212, "symmetry": "Bg", "relative_intensity": null, "raman_active": true, "kinetic_energy": "N 41%, Na 23%, Ga 19%"}, {"frequency_cm-1": 218, "symmetry": "Au (∥ b)", "relative_intensity": 0, "raman_active": false, "kinetic_energy": "N 60%, H 25%", "motion": "shifts NH₂ groups"}, {"frequency_cm-1": 226, "symmetry": "Ag", "relative_intensity": null, "raman_active": true, "kinetic_energy": "N 54%, H 25%, Ga 16%", "motion": "shifts NH₂ groups"}, {"frequency_cm-1": 235, "symmetry": "Bu (⊥ b)", "relative_intensity": 0, "raman_active": false, "kinetic_energy": "N 65%, H 17%", "motion": "shifts NH₂ groups"}, {"frequency_cm-1": 238, "symmetry": "Au (∥ b)", "relative_intensity": 6, "raman_active": false, "kinetic_energy": "N 62%, H 24%", "motion": "shifts NH₂ groups"}, {"frequency_cm-1": 239, "symmetry": "Ag", "relative_intensity": null, "raman_active": true, "kinetic_energy": "N 58%, H 24%", "motion": "shifts NH₂ groups"}, {"frequency_cm-1": 247, "symmetry": "Bg", "relative_intensity": null, "raman_active": true, "kinetic_energy": "N 66%, H 25%", "motion": "shifts NH₂ groups"}, {"frequency_cm-1": 254, "symmetry": "Bu (⊥ b)", "relative_intensity": 1, "raman_active": false, "kinetic_energy": "N 63%, H 25%", "motion": "shifts NH₂ groups"}, {"frequency_cm-1": 259, "symmetry": "Bu (⊥ b)", "relative_intensity": 2, "raman_active": false, "kinetic_energy": "H 50%, N 29%, Na 19%"}, {"frequency_cm-1": 262, "symmetry": "Au (∥ b)", "relative_intensity": 15, "raman_active": false, "kinetic_energy": "H 56%, N 30%", "motion": "turns NH₂ groups"}, {"frequency_cm-1": 263, "symmetry": "Bg", "relative_intensity": null, "raman_active": true, "kinetic_energy": "N 68%, H 21%", "motion": "shifts NH₂ groups"}, {"frequency_cm-1": 267, "symmetry": "Ag", "relative_intensity": null, "raman_active": true, "kinetic_energy": "N 45%, Na 38%, H 16%"}, {"frequency_cm-1": 275, "symmetry": "Bu (⊥ b)", "relative_intensity": 5, "raman_active": false, "kinetic_energy": "N 53%, H 23%, Na 21%"}, {"frequency_cm-1": 276, "symmetry": "Au (∥ b)", "relative_intensity": 3, "raman_active": false, "kinetic_energy": "Na 44%, N 42%"}, {"frequency_cm-1": 280, "symmetry": "Bg", "relative_intensity": null, "raman_active": true, "kinetic_energy": "Na 42%, N 42%"}, {"frequency_cm-1": 295, "symmetry": "Au (∥ b)", "relative_intensity": 0, "raman_active": false, "kinetic_energy": "N 64%, H 24%", "motion": "shifts NH₂ groups"}, {"frequency_cm-1": 298, "symmetry": "Ag", "relative_intensity": null, "raman_active": true, "kinetic_energy": "N 50%, H 26%, Na 19%", "motion": "shifts NH₂ groups"}, {"frequency_cm-1": 306, "symmetry": "Au (∥ b)", "relative_intensity": 51, "raman_active": false, "kinetic_energy": "H 42%, N 31%, Na 25%"}, {"frequency_cm-1": 306, "symmetry": "Ag", "relative_intensity": null, "raman_active": true, "kinetic_energy": "N 48%, Na 25%, H 18%"}, {"frequency_cm-1": 311, "symmetry": "Bg", "relative_intensity": null, "raman_active": true, "kinetic_energy": "H 76%, N 22%", "motion": "turns NH₂ groups"}, {"frequency_cm-1": 323, "symmetry": "Au (∥ b)", "relative_intensity": 53, "raman_active": false, "kinetic_energy": "N 40%, H 34%, Na 25%"}, {"frequency_cm-1": 326, "symmetry": "Bu (⊥ b)", "relative_intensity": 41, "raman_active": false, "kinetic_energy": "N 46%, Na 36%", "motion": "shifts NH₂ groups"}, {"frequency_cm-1": 327, "symmetry": "Bg", "relative_intensity": null, "raman_active": true, "kinetic_energy": "N 46%, H 30%, Na 19%"}, {"frequency_cm-1": 340, "symmetry": "Ag", "relative_intensity": null, "raman_active": true, "kinetic_energy": "H 71%, N 28%", "motion": "turns NH₂ groups"}, {"frequency_cm-1": 343, "symmetry": "Bu (⊥ b)", "relative_intensity": 4, "raman_active": false, "kinetic_energy": "H 58%, N 37%", "motion": "turns NH₂ groups"}, {"frequency_cm-1": 361, "symmetry": "Ag", "relative_intensity": null, "raman_active": true, "kinetic_energy": "H 74%, N 21%", "motion": "turns NH₂ groups"}, {"frequency_cm-1": 365, "symmetry": "Au (∥ b)", "relative_intensity": 0, "raman_active": false, "kinetic_energy": "H 82%, N 16%", "motion": "turns NH₂ groups"}, {"frequency_cm-1": 371, "symmetry": "Ag", "relative_intensity": null, "raman_active": true, "kinetic_energy": "H 69%, N 24%", "motion": "turns NH₂ groups"}, {"frequency_cm-1": 371, "symmetry": "Bu (⊥ b)", "relative_intensity": 99, "raman_active": false, "kinetic_energy": "H 80%, N 16%", "motion": "turns NH₂ groups"}, {"frequency_cm-1": 372, "symmetry": "Bg", "relative_intensity": null, "raman_active": true, "kinetic_energy": "H 57%, N 31%", "motion": "turns NH₂ groups"}, {"frequency_cm-1": 389, "symmetry": "Bg", "relative_intensity": null, "raman_active": true, "kinetic_energy": "H 83%", "motion": "turns NH₂ groups"}, {"frequency_cm-1": 404, "symmetry": "Ag", "relative_intensity": null, "raman_active": true, "kinetic_energy": "H 87%", "motion": "turns NH₂ groups"}, {"frequency_cm-1": 418, "symmetry": "Au (∥ b)", "relative_intensity": 1, "raman_active": false, "kinetic_energy": "H 85%", "motion": "turns NH₂ groups"}, {"frequency_cm-1": 447, "symmetry": "Bg", "relative_intensity": null, "raman_active": true, "kinetic_energy": "H 85%", "motion": "turns NH₂ groups"}, {"frequency_cm-1": 450, "symmetry": "Bu (⊥ b)", "relative_intensity": 14, "raman_active": false, "kinetic_energy": "H 85%", "motion": "turns NH₂ groups"}, {"frequency_cm-1": 531, "symmetry": "Bu (⊥ b)", "relative_intensity": 74, "raman_active": false, "kinetic_energy": "N 75%, Ga 18%", "motion": "shifts NH₂ groups"}, {"frequency_cm-1": 531, "symmetry": "Au (∥ b)", "relative_intensity": 53, "raman_active": false, "kinetic_energy": "N 75%, Ga 17%", "motion": "shifts NH₂ groups"}, {"frequency_cm-1": 533, "symmetry": "Ag", "relative_intensity": null, "raman_active": true, "kinetic_energy": "N 76%, Ga 17%", "motion": "shifts NH₂ groups"}, {"frequency_cm-1": 533, "symmetry": "Bg", "relative_intensity": null, "raman_active": true, "kinetic_energy": "N 74%, Ga 17%", "motion": "shifts NH₂ groups"}, {"frequency_cm-1": 540, "symmetry": "Bu (⊥ b)", "relative_intensity": 37, "raman_active": false, "kinetic_energy": "N 74%", "motion": "shifts NH₂ groups"}, {"frequency_cm-1": 541, "symmetry": "Au (∥ b)", "relative_intensity": 19, "raman_active": false, "kinetic_energy": "N 77%", "motion": "shifts NH₂ groups"}, {"frequency_cm-1": 550, "symmetry": "Bg", "relative_intensity": null, "raman_active": true, "kinetic_energy": "N 80%", "motion": "shifts NH₂ groups"}, {"frequency_cm-1": 552, "symmetry": "Ag", "relative_intensity": null, "raman_active": true, "kinetic_energy": "N 75%, Ga 18%", "motion": "shifts NH₂ groups"}, {"frequency_cm-1": 555, "symmetry": "Bu (⊥ b)", "relative_intensity": 82, "raman_active": false, "kinetic_energy": "N 82%", "motion": "shifts NH₂ groups"}, {"frequency_cm-1": 557, "symmetry": "Au (∥ b)", "relative_intensity": 9, "raman_active": false, "kinetic_energy": "N 81%", "motion": "shifts NH₂ groups"}, {"frequency_cm-1": 559, "symmetry": "Ag", "relative_intensity": null, "raman_active": true, "kinetic_energy": "N 88%", "motion": "shifts NH₂ groups"}, {"frequency_cm-1": 570, "symmetry": "Bg", "relative_intensity": null, "raman_active": true, "kinetic_energy": "N 80%", "motion": "shifts NH₂ groups"}, {"frequency_cm-1": 571, "symmetry": "Au (∥ b)", "relative_intensity": 20, "raman_active": false, "kinetic_energy": "N 74%, Ga 18%", "motion": "shifts NH₂ groups"}, {"frequency_cm-1": 572, "symmetry": "Ag", "relative_intensity": null, "raman_active": true, "kinetic_energy": "N 74%, Ga 17%", "motion": "shifts NH₂ groups"}, {"frequency_cm-1": 573, "symmetry": "Bu (⊥ b)", "relative_intensity": 65, "raman_active": false, "kinetic_energy": "N 73%, Ga 17%", "motion": "shifts NH₂ groups"}, {"frequency_cm-1": 579, "symmetry": "Bg", "relative_intensity": null, "raman_active": true, "kinetic_energy": "N 63%, H 22%, Ga 16%", "motion": "shifts NH₂ groups"}, {"frequency_cm-1": 597, "symmetry": "Au (∥ b)", "relative_intensity": 37, "raman_active": false, "kinetic_energy": "H 82%, N 17%", "motion": "turns NH₂ groups"}, {"frequency_cm-1": 609, "symmetry": "Bu (⊥ b)", "relative_intensity": 95, "raman_active": false, "kinetic_energy": "H 85%", "motion": "turns NH₂ groups"}, {"frequency_cm-1": 611, "symmetry": "Ag", "relative_intensity": null, "raman_active": true, "kinetic_energy": "H 86%", "motion": "turns NH₂ groups"}, {"frequency_cm-1": 631, "symmetry": "Bg", "relative_intensity": null, "raman_active": true, "kinetic_energy": "H 74%, N 21%", "motion": "turns NH₂ groups"}, {"frequency_cm-1": 647, "symmetry": "Au (∥ b)", "relative_intensity": 0, "raman_active": false, "kinetic_energy": "H 89%", "motion": "turns NH₂ groups"}, {"frequency_cm-1": 647, "symmetry": "Bu (⊥ b)", "relative_intensity": 23, "raman_active": false, "kinetic_energy": "H 86%", "motion": "turns NH₂ groups"}, {"frequency_cm-1": 656, "symmetry": "Ag", "relative_intensity": null, "raman_active": true, "kinetic_energy": "H 87%", "motion": "turns NH₂ groups"}, {"frequency_cm-1": 661, "symmetry": "Bu (⊥ b)", "relative_intensity": 100, "raman_active": false, "kinetic_energy": "H 90%", "motion": "turns NH₂ groups"}, {"frequency_cm-1": 666, "symmetry": "Bg", "relative_intensity": null, "raman_active": true, "kinetic_energy": "H 81%, N 18%", "motion": "turns NH₂ groups"}, {"frequency_cm-1": 680, "symmetry": "Au (∥ b)", "relative_intensity": 1, "raman_active": false, "kinetic_energy": "H 89%", "motion": "turns NH₂ groups"}, {"frequency_cm-1": 742, "symmetry": "Ag", "relative_intensity": null, "raman_active": true, "kinetic_energy": "H 92%", "motion": "turns NH₂ groups"}, {"frequency_cm-1": 743, "symmetry": "Bg", "relative_intensity": null, "raman_active": true, "kinetic_energy": "H 91%", "motion": "turns NH₂ groups"}, {"frequency_cm-1": 744, "symmetry": "Au (∥ b)", "relative_intensity": 6, "raman_active": false, "kinetic_energy": "H 91%", "motion": "turns NH₂ groups"}, {"frequency_cm-1": 745, "symmetry": "Bg", "relative_intensity": null, "raman_active": true, "kinetic_energy": "H 91%", "motion": "turns NH₂ groups"}, {"frequency_cm-1": 748, "symmetry": "Ag", "relative_intensity": null, "raman_active": true, "kinetic_energy": "H 89%", "motion": "turns NH₂ groups"}, {"frequency_cm-1": 749, "symmetry": "Bu (⊥ b)", "relative_intensity": 53, "raman_active": false, "kinetic_energy": "H 89%", "motion": "turns NH₂ groups"}, {"frequency_cm-1": 766, "symmetry": "Bu (⊥ b)", "relative_intensity": 2, "raman_active": false, "kinetic_energy": "H 87%", "motion": "turns NH₂ groups"}, {"frequency_cm-1": 771, "symmetry": "Au (∥ b)", "relative_intensity": 1, "raman_active": false, "kinetic_energy": "H 86%", "motion": "turns NH₂ groups"}, {"frequency_cm-1": 782, "symmetry": "Bg", "relative_intensity": null, "raman_active": true, "kinetic_energy": "H 88%", "motion": "turns NH₂ groups"}, {"frequency_cm-1": 801, "symmetry": "Ag", "relative_intensity": null, "raman_active": true, "kinetic_energy": "H 88%", "motion": "turns NH₂ groups"}, {"frequency_cm-1": 807, "symmetry": "Au (∥ b)", "relative_intensity": 4, "raman_active": false, "kinetic_energy": "H 89%", "motion": "turns NH₂ groups"}, {"frequency_cm-1": 809, "symmetry": "Bu (⊥ b)", "relative_intensity": 17, "raman_active": false, "kinetic_energy": "H 91%", "motion": "turns NH₂ groups"}, {"frequency_cm-1": 811, "symmetry": "Ag", "relative_intensity": null, "raman_active": true, "kinetic_energy": "H 91%", "motion": "turns NH₂ groups"}, {"frequency_cm-1": 838, "symmetry": "Bu (⊥ b)", "relative_intensity": 1, "raman_active": false, "kinetic_energy": "H 90%", "motion": "turns NH₂ groups"}, {"frequency_cm-1": 841, "symmetry": "Bg", "relative_intensity": null, "raman_active": true, "kinetic_energy": "H 90%", "motion": "turns NH₂ groups"}, {"frequency_cm-1": 847, "symmetry": "Au (∥ b)", "relative_intensity": 0, "raman_active": false, "kinetic_energy": "H 90%", "motion": "turns NH₂ groups"}, {"frequency_cm-1": 864, "symmetry": "Ag", "relative_intensity": null, "raman_active": true, "kinetic_energy": "H 92%", "motion": "turns NH₂ groups"}, {"frequency_cm-1": 867, "symmetry": "Bg", "relative_intensity": null, "raman_active": true, "kinetic_energy": "H 93%", "motion": "turns NH₂ groups"}, {"frequency_cm-1": 882, "symmetry": "Au (∥ b)", "relative_intensity": 2, "raman_active": false, "kinetic_energy": "H 90%", "motion": "turns NH₂ groups"}, {"frequency_cm-1": 883, "symmetry": "Bu (⊥ b)", "relative_intensity": 11, "raman_active": false, "kinetic_energy": "H 90%", "motion": "turns NH₂ groups"}, {"frequency_cm-1": 886, "symmetry": "Ag", "relative_intensity": null, "raman_active": true, "kinetic_energy": "H 92%", "motion": "turns NH₂ groups"}, {"frequency_cm-1": 886, "symmetry": "Bg", "relative_intensity": null, "raman_active": true, "kinetic_energy": "H 92%", "motion": "turns NH₂ groups"}, {"frequency_cm-1": 1528, "symmetry": "Au (∥ b)", "relative_intensity": 8, "raman_active": false, "kinetic_energy": "H 92%", "motion": "bends NH₂ groups"}, {"frequency_cm-1": 1532, "symmetry": "Bu (⊥ b)", "relative_intensity": 15, "raman_active": false, "kinetic_energy": "H 93%", "motion": "bends NH₂ groups"}, {"frequency_cm-1": 1547, "symmetry": "Ag", "relative_intensity": null, "raman_active": true, "kinetic_energy": "H 92%", "motion": "bends NH₂ groups"}, {"frequency_cm-1": 1549, "symmetry": "Bg", "relative_intensity": null, "raman_active": true, "kinetic_energy": "H 93%", "motion": "bends NH₂ groups"}, {"frequency_cm-1": 1555, "symmetry": "Bu (⊥ b)", "relative_intensity": 33, "raman_active": false, "kinetic_energy": "H 92%", "motion": "bends NH₂ groups"}, {"frequency_cm-1": 1557, "symmetry": "Au (∥ b)", "relative_intensity": 0, "raman_active": false, "kinetic_energy": "H 92%", "motion": "bends NH₂ groups"}, {"frequency_cm-1": 1558, "symmetry": "Ag", "relative_intensity": null, "raman_active": true, "kinetic_energy": "H 92%", "motion": "bends NH₂ groups"}, {"frequency_cm-1": 1559, "symmetry": "Bg", "relative_intensity": null, "raman_active": true, "kinetic_energy": "H 92%", "motion": "bends NH₂ groups"}, {"frequency_cm-1": 1567, "symmetry": "Au (∥ b)", "relative_intensity": 12, "raman_active": false, "kinetic_energy": "H 92%", "motion": "bends NH₂ groups"}, {"frequency_cm-1": 1570, "symmetry": "Ag", "relative_intensity": null, "raman_active": true, "kinetic_energy": "H 93%", "motion": "bends NH₂ groups"}, {"frequency_cm-1": 1573, "symmetry": "Bu (⊥ b)", "relative_intensity": 9, "raman_active": false, "kinetic_energy": "H 92%", "motion": "bends NH₂ groups"}, {"frequency_cm-1": 1578, "symmetry": "Bg", "relative_intensity": null, "raman_active": true, "kinetic_energy": "H 92%", "motion": "bends NH₂ groups"}, {"frequency_cm-1": 1581, "symmetry": "Ag", "relative_intensity": null, "raman_active": true, "kinetic_energy": "H 93%", "motion": "bends NH₂ groups"}, {"frequency_cm-1": 1581, "symmetry": "Bu (⊥ b)", "relative_intensity": 4, "raman_active": false, "kinetic_energy": "H 92%", "motion": "bends NH₂ groups"}, {"frequency_cm-1": 1582, "symmetry": "Au (∥ b)", "relative_intensity": 4, "raman_active": false, "kinetic_energy": "H 93%", "motion": "bends NH₂ groups"}, {"frequency_cm-1": 1582, "symmetry": "Bg", "relative_intensity": null, "raman_active": true, "kinetic_energy": "H 92%", "motion": "bends NH₂ groups"}, {"frequency_cm-1": 3420, "symmetry": "Ag", "relative_intensity": null, "raman_active": true, "kinetic_energy": "H 96%", "motion": "stretches N–H symmetrically"}, {"frequency_cm-1": 3420, "symmetry": "Bg", "relative_intensity": null, "raman_active": true, "kinetic_energy": "H 96%", "motion": "stretches N–H symmetrically"}, {"frequency_cm-1": 3421, "symmetry": "Bu (⊥ b)", "relative_intensity": 9, "raman_active": false, "kinetic_energy": "H 96%", "motion": "stretches N–H symmetrically"}, {"frequency_cm-1": 3421, "symmetry": "Au (∥ b)", "relative_intensity": 0, "raman_active": false, "kinetic_energy": "H 96%", "motion": "stretches N–H symmetrically"}, {"frequency_cm-1": 3438, "symmetry": "Ag", "relative_intensity": null, "raman_active": true, "kinetic_energy": "H 96%", "motion": "stretches N–H symmetrically"}, {"frequency_cm-1": 3439, "symmetry": "Au (∥ b)", "relative_intensity": 0, "raman_active": false, "kinetic_energy": "H 96%", "motion": "stretches N–H symmetrically"}, {"frequency_cm-1": 3440, "symmetry": "Bu (⊥ b)", "relative_intensity": 8, "raman_active": false, "kinetic_energy": "H 96%", "motion": "stretches N–H symmetrically"}, {"frequency_cm-1": 3440, "symmetry": "Bg", "relative_intensity": null, "raman_active": true, "kinetic_energy": "H 96%", "motion": "stretches N–H symmetrically"}, {"frequency_cm-1": 3448, "symmetry": "Ag", "relative_intensity": null, "raman_active": true, "kinetic_energy": "H 96%", "motion": "stretches N–H symmetrically"}, {"frequency_cm-1": 3448, "symmetry": "Bg", "relative_intensity": null, "raman_active": true, "kinetic_energy": "H 96%", "motion": "stretches N–H symmetrically"}, {"frequency_cm-1": 3449, "symmetry": "Bu (⊥ b)", "relative_intensity": 2, "raman_active": false, "kinetic_energy": "H 96%", "motion": "stretches N–H symmetrically"}, {"frequency_cm-1": 3449, "symmetry": "Au (∥ b)", "relative_intensity": 0, "raman_active": false, "kinetic_energy": "H 96%", "motion": "stretches N–H symmetrically"}, {"frequency_cm-1": 3465, "symmetry": "Ag", "relative_intensity": null, "raman_active": true, "kinetic_energy": "H 96%", "motion": "stretches N–H symmetrically"}, {"frequency_cm-1": 3465, "symmetry": "Bg", "relative_intensity": null, "raman_active": true, "kinetic_energy": "H 96%", "motion": "stretches N–H symmetrically"}, {"frequency_cm-1": 3465, "symmetry": "Au (∥ b)", "relative_intensity": 0, "raman_active": false, "kinetic_energy": "H 96%", "motion": "stretches N–H symmetrically"}, {"frequency_cm-1": 3465, "symmetry": "Bu (⊥ b)", "relative_intensity": 3, "raman_active": false, "kinetic_energy": "H 96%", "motion": "stretches N–H symmetrically"}, {"frequency_cm-1": 3497, "symmetry": "Bu (⊥ b)", "relative_intensity": 15, "raman_active": false, "kinetic_energy": "H 92%", "motion": "stretches N–H antisymmetrically"}, {"frequency_cm-1": 3498, "symmetry": "Au (∥ b)", "relative_intensity": 3, "raman_active": false, "kinetic_energy": "H 92%", "motion": "stretches N–H antisymmetrically"}, {"frequency_cm-1": 3498, "symmetry": "Ag", "relative_intensity": null, "raman_active": true, "kinetic_energy": "H 92%", "motion": "stretches N–H antisymmetrically"}, {"frequency_cm-1": 3498, "symmetry": "Bg", "relative_intensity": null, "raman_active": true, "kinetic_energy": "H 92%", "motion": "stretches N–H antisymmetrically"}, {"frequency_cm-1": 3519, "symmetry": "Au (∥ b)", "relative_intensity": 4, "raman_active": false, "kinetic_energy": "H 92%", "motion": "stretches N–H antisymmetrically"}, {"frequency_cm-1": 3519, "symmetry": "Bu (⊥ b)", "relative_intensity": 1, "raman_active": false, "kinetic_energy": "H 92%", "motion": "stretches N–H antisymmetrically"}, {"frequency_cm-1": 3523, "symmetry": "Ag", "relative_intensity": null, "raman_active": true, "kinetic_energy": "H 92%", "motion": "stretches N–H antisymmetrically"}, {"frequency_cm-1": 3524, "symmetry": "Bg", "relative_intensity": null, "raman_active": true, "kinetic_energy": "H 92%", "motion": "stretches N–H antisymmetrically"}, {"frequency_cm-1": 3531, "symmetry": "Ag", "relative_intensity": null, "raman_active": true, "kinetic_energy": "H 92%", "motion": "stretches N–H antisymmetrically"}, {"frequency_cm-1": 3531, "symmetry": "Au (∥ b)", "relative_intensity": 1, "raman_active": false, "kinetic_energy": "H 92%", "motion": "stretches N–H antisymmetrically"}, {"frequency_cm-1": 3532, "symmetry": "Bg", "relative_intensity": null, "raman_active": true, "kinetic_energy": "H 92%", "motion": "stretches N–H antisymmetrically"}, {"frequency_cm-1": 3532, "symmetry": "Bu (⊥ b)", "relative_intensity": 19, "raman_active": false, "kinetic_energy": "H 92%", "motion": "stretches N–H antisymmetrically"}, {"frequency_cm-1": 3554, "symmetry": "Ag", "relative_intensity": null, "raman_active": true, "kinetic_energy": "H 92%", "motion": "stretches N–H antisymmetrically"}, {"frequency_cm-1": 3555, "symmetry": "Bg", "relative_intensity": null, "raman_active": true, "kinetic_energy": "H 92%", "motion": "stretches N–H antisymmetrically"}, {"frequency_cm-1": 3555, "symmetry": "Au (∥ b)", "relative_intensity": 0, "raman_active": false, "kinetic_energy": "H 92%", "motion": "stretches N–H antisymmetrically"}, {"frequency_cm-1": 3555, "symmetry": "Bu (⊥ b)", "relative_intensity": 8, "raman_active": false, "kinetic_energy": "H 92%", "motion": "stretches N–H antisymmetrically"}]}, "ground_state": {"method": "r²SCAN+rVV10", "program": "dft", "energy_above_hull_meV_per_atom": 1, "magnetic_order": "none"}, "notes_on_the_results": {"notes": ["The second strongest line, at 371 cm⁻¹, is 99% as strong as the strongest, so a small error could make them change places.", "The Born charges, as means over directions and each element's atoms, are 1.01 for Na, 2.25 for Ga, −1.17 for N and 0.18 for H. A line's dipole needn't follow from the mean Born charges, since their principal values run from −1.75 to −0.88 for N.", "The lowest vibration at Γ, at 60i cm⁻¹, is too near zero to tell whether the crystal would distort.", "The remaining notes are on the crystal's structure and ground state.", "The crystal's relaxation moved far from the starting structure."]}, "run_times": {"this_property": ["r²SCAN+rVV10 finite-difference Γ-point phonons with their ground state (56 atoms, 24 k-points): 18 min on 16 vCPUs (Intel Xeon).", "r²SCAN DFPT permittivity and Born charges with their ground state (56 atoms, 24 k-points, further k-points of its own for the field's response): 36 s on 16 vCPUs (Intel Xeon).", "Together these used 5.0 vCPU-hours."]}}